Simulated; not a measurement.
{"formula": "CdSiAs2", "space_group": "I-42d", "property": "the electronic permittivity and Born charges in a chosen functional, on the same structure", "method": {"name": "the electrons' response, starting from the crystal as relaxed in r²SCAN", "program": "our DFT code", "settings": {"functional": "r2scan"}, "run_in": "r²SCAN", "as_run": ["Our DFT code calculated the response to a field by perturbation theory in r²SCAN, on the structure from r²SCAN."], "by_quantity": ["birefringence: r²SCAN, on the structure from r²SCAN, of the electrons alone, at long wavelengths; in size", "electronic permittivity: r²SCAN, on the structure from r²SCAN", "refractive index: r²SCAN, on the structure from r²SCAN, of the electrons alone, at long wavelengths"], "in_general": "Perturbation theory in the chosen functional, with no U, gives the electrons' response to a uniform field, with local fields and exchange and correlation. The structure and magnetic order stay the ground state's, so a difference between functionals is the electrons' alone. Against about 20 crystals' measurements, the mean permittivity in PBEsol was typically 10% high, in r²SCAN 4% high and in HSE06 2% off, more at narrow gaps. Our DFT code, or in a repeat VASP, gives the permittivity and the Born charges, and our own scripts impose the crystal's symmetry and the charges' sum rule, and take square roots for the indices."}, "notes": ["Our DFT code calculated the response to a field by perturbation theory in r²SCAN, on the structure from r²SCAN."], "structure": {"cell": {"a": 5.918, "c": 10.937}, "sites": [["Cd", "4a", 0, 0, 0], ["Si", "4b", 0, 0, 0.5], ["As", "8d", 0.2905, 0.25, 0.125]], "relaxed_in": "r²SCAN", "starting_structure": "a calculated one from the Materials Project"}, "values": {"electronic_permittivity_in_r²SCAN": 11.39, "refractive_index_in_r²SCAN": 3.375, "birefringence_in_r²SCAN": 0.011}, "notes_on_the_results": {"notes": ["Electronic permittivity ε∞, with the ions held: 11.42 in the plane of a and b and 11.34 along c, with a mean of 11.39. Well below the gap and above the vibrations, the mean gives a refractive index of 3.375, and the birefringence is 0.011, with the lower index for a field along c.", "Born charges in e, as means over directions: Cd +2.17 (principal values +1.80, +2.36 and +2.36), Si +2.02, As −2.10 (principal values −2.31, −2.14 and −1.84)."]}, "run_times": {"this_calculation": ["Our DFT code, r²SCAN single point (8 atoms, 147 k-points): 11 s on 4 vCPUs (Intel Xeon).", "Our DFT code, r²SCAN DFPT permittivity and Born charges with their ground state (8 atoms, 147 k-points, further k-points of its own for the field's response): 89 s on 4 vCPUs (Intel Xeon 6975P-C).", "Together these used 6.7 vCPU-minutes."]}}